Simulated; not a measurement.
{"formula": "PtSbSe", "space_group": "P2_13", "property": "electric field gradients and quadrupole couplings", "method": {"name": "r²SCAN", "program": "dft", "known_error": "In our tests on 74 crystals, 83 quadrupole couplings of various elements lay typically 10% from the measured ones, and within 25% four times in five, though small ones can be far off."}, "notes": ["The gradients are for atoms at rest. Vzz is the tensor's principal value of largest size. A coupling is the size of eQVzz/h, for the isotope's tabulated quadrupole moment Q (Stone, IAEA, INDC(NDS)-0833, 2021).", "Spin–orbit coupling is left out, which can move the gradients at and beside Pt and Sb. In our tests it moved some heavy elements' by next to nothing, and Bi's in Bi₂Se₃ by over half."], "caution": "Some of these results are doubtful; see the notes after them.", "values": {"sites": {"Pt": {"Vzz_1e21_V_per_m2": null}, "Sb": {"Vzz_1e21_V_per_m2": 27.9, "asymmetry": 0.0, "Vzz_axis": "along ⟨111⟩ (towards a neighbouring Se)", "isotope": "121Sb", "quadrupole_coupling_size_MHz": 366, "highest_NQR_line_MHz": 110}, "Se": {"Vzz_1e21_V_per_m2": 2.2, "asymmetry": 0.0}}}, "structure": {"cell": {"a": 6.39}, "sites": [["Pt", "4a", 0.0002, 0.0002, 0.0002], ["Sb", "4a", 0.6234, 0.6234, 0.6234], ["Se", "4a", 0.3815, 0.3815, 0.3815]], "relaxed_in": "r²SCAN", "starting_structure": "a calculated one from the Materials Project"}, "ground_state": {"method": "r²SCAN", "program": "dft", "energy_above_hull_meV_per_atom": 22, "magnetic_order": "none"}, "notes_on_the_results": {"notes": ["In 10²¹ V/m², Vzz comes out as −2.28 (asymmetry 0.00) at Pt. That isn't given as a value, since it's what is left of large parts that cancel, on which our codes have disagreed.", "Among the atoms of Sb, Vzz lies along 4 different directions.", "By Löwdin's projections, Sb's p orbital along the axis of Vzz holds 0.81 electrons, and the two across it 1.09 each on average. These counts move charge from anions to cations, so they compare only between sites with like neighbours, and to about 0.03 electron. In our tests such counts followed large changes of a gradient, but not always those of about 10%.", "At Se, a coarser mesh of k-points may change the gradient by up to a quarter, or by 0.04 × 10²¹ V/m² where it is small."]}, "run_times": {"this_property": ["r²SCAN single point with electric field gradients, 2 runs (12 atoms): 27 s (432 k-points) and 32 s (686 k-points) on 4 vCPUs (AMD EPYC).", "r²SCAN single point (12 atoms, 432 k-points): 42 s on 4 vCPUs (AMD EPYC).", "Together these used 6.7 vCPU-minutes."]}}